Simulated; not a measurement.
{"formula": "SrMg6Sn6", "space_group": "Immm", "property": "optical response and colour of a metal", "method": {"name": "r²SCAN", "program": "dft", "known_error": "In our tests on 21 metals, its reflectance near 633 nm missed the measured one by 4 percentage points in the median, but by 19 to 28 in copper, TiN and AuAl₂, and in an earlier test by 38 in VN."}, "notes": ["The spectrum is that of independent particles, without local fields or spin–orbit coupling. The free electrons' damping isn't calculated, but taken as 0.1 eV. The transitions between bands are smeared by 0.1 eV, and their lifetimes, which would smooth peaks and dips, are left out.", "A reflectance is a flat surface's at normal incidence, and the colour is that of its mirror reflection in daylight. They and ε are means over polarisations. The film is free-standing and has that mean ε, and the sunlight is AM1.5G. The sphere is far smaller than the wavelength, and a value for a range is a mean over photon energy.", "The lowest plasmon is taken as the first energy at which ε₁ rises through zero with an ε₂ under 2, or under 5 if that zero is sharp. The strongest peak of energy loss can lie far higher. Over 8 eV ε₁ often grazes zero, so the plasmon can be many eV wide, and another zero could have counted. Its energy hasn't been tested against measurement.", "The remaining notes are on the crystal's structure and ground state.", "r²SCAN puts grey tin, the reference for Sn, about 0.1 eV per atom too far below white tin, the metal (against the real difference in Mehl et al., arXiv:2010.07168). So a metal's formation energy can be about 0.1 eV too high for each Sn atom, as our fit to measured intermetallics also finds, with a wide scatter. That changes its energy above the hull only where elemental Sn is a competing phase."], "values": {"unscreened_plasma_energy_of_free_electrons_eV": 3.94, "least_unscreened_plasma_energy_over_polarisations_eV": 3.13, "polarisation_of_plasmon_and_onset": "along a", "lowest_plasmon_eV": 12.68, "interband_onset_eV": null, "reflectance_percent": {"450 nm": 67, "550 nm": 68, "633 nm": 64, "650 nm": 64}, "permittivity_at_633_nm": {"ε1": -1.5, "ε2": 32}, "interband_ε2": {"0.5 eV": 81, "0.75 eV": 47, "1 eV": 37, "1.25 eV": 30, "1.5 eV": 30, "2 eV": 33, "3 eV": 15, "5 eV": 3.3}, "plasmonic_quality_−ε1/ε2_at_633_nm": 0.05, "colour_CIELAB": {"L*": 86, "a*": -2, "b*": -1, "C*": 2}, "sunlight_absorbed_by_an_opaque_piece_percent": 34, "daylight_through_a_10_nm_film_percent": 13, "width_of_hyperbolic_range_eV": 0.0, "absorption_of_a_small_sphere_in_water_um2_per_um3": {"400 to 700 nm": 11, "700 to 1350 nm": 3.7}, "mean_interband_ε2_from_800_to_2500_nm": 41}, "structure": {"cell": {"a": 6.284, "b": 9.479, "c": 11}, "sites": [["Sr", "2a", 0, 0, 0], ["Mg", "4h", 0, 0.2217, 0.5], ["Mg", "8k", 0.25, 0.25, 0.25], ["Sn", "4g", 0, 0.3482, 0], ["Sn", "4i", 0, 0, 0.3101], ["Sn", "4j", 0.5, 0, 0.1473]], "relaxed_in": "r²SCAN", "starting_structure": "a calculated one from the Alexandria database"}, "ground_state": {"method": "r²SCAN", "program": "dft", "energy_above_hull_meV_per_atom": 119, "magnetic_order": "none"}, "notes_on_the_results": {"notes": ["The free electrons' plasma energy is 3.94 eV (4.8 along a, 3.1 along b and 3.8 along c). The plasmon is given for light polarised along a, where the crystal conducts best. With the transitions between bands, the lowest plasmon lies at 12.68 eV, where that polarisation's ε₁ rises through zero and ε₂, with the free electrons' part, is 0.21.", "For light polarised along a, the ε₂ of the transitions between bands is already over 1 at 0.3 eV, the lowest energy that is looked at, so no onset is given. A clear window, in which it stays under 1 just above the plasmon, is looked for only where the plasmon lies under 5 eV.", "At 633 nm, by axis, ε is −7.6 + 24i along a, 12 + 45i along b and −9.5 + 27i along c. Depending on the polarisation, it reflects 63% along a, 63% along b and 65% along c, a contrast of 3 points by the unrounded values.", "The absorption of a small sphere of it in water has no strong, clear peak between 0.5 and 5 eV, but rises to 111 μm² per μm³ by 5 eV. The sphere's plasmon needs ε₁ near −3.5 and a small ε₂.", "From 0.72 eV to 2.12 eV, ε₁ is negative for one polarisation and positive for another. But to count as hyperbolic it has to be larger in size than ε₂ in both, and no such range is 0.05 eV wide. Within that stretch it comes nearest at 1.12 eV, where ε is −24 + 36i along a, 15 + 23i along b and −14 + 42i along c."]}, "run_times": {"this_property": ["r²SCAN single point with independent-particle optics (13 atoms, 180 k-points, 90-point k-mesh for the optics, 174 bands, k·p interpolation between the k-points): 3.5 min on 4 vCPUs (Intel Xeon)."]}}